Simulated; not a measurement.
{"formula": "C4H6N11NaO2", "space_group": "C2/c", "property": "spin–orbit splittings at the band edges", "method": {"name": "r²SCAN with spin–orbit coupling", "program": "dft", "known_error": "In our tests on 11 semiconductors with no atom heavier than tellurium, r²SCAN's split-off energies were typically 5% under the measured ones (in Carrier and Wei, arXiv:cond-mat/0403409), while its gaps are usually too narrow, and its spin splittings have had only one test against measurement (Sakano et al., arXiv:1205.3005)."}, "notes": ["The bands, and so the gap, were made self-consistent with spin–orbit coupling, with no atom moved.", "The crystal has an inversion, which with time reversal keeps every level twofold, so no band's spins are split.", "Coordinates of k are in the reciprocal axes of the conventional cell.", "The remaining notes are on the crystal's structure and ground state.", "The gap in r²SCAN+rVV10 is typically 20 to 30% too narrow, by our tests."], "structure": {"cell": {"a": 16.09, "b": 9.096, "c": 6.927, "beta": 106.01}, "sites": [["Na", "4e", 0, 0.0707, 0.25], ["C", "8f", 0.0578, 0.4394, 0.3556], ["C", "8f", 0.1983, 0.4683, 0.6122], ["O", "8f", 0.0748, 0.1132, 0.9842], ["N", "4e", 0, 0.3441, 0.25], ["N", "8f", 0.039, 0.419, 0.8219], ["N", "8f", 0.132, 0.3906, 0.4981], ["N", "8f", 0.1421, 0.2483, 0.5548], ["N", "8f", 0.2125, 0.2429, 0.6984], ["N", "8f", 0.2492, 0.3775, 0.739], ["H", "8f", 0.0666, 0.2147, 0.9364], ["H", "8f", 0.1354, 0.1073, 0.0611], ["H", "8f", 0.208, 0.4152, 0.1028]], "relaxed_in": "r²SCAN+rVV10", "starting_structure": "a measured one from the Crystallography Open Database"}, "values": {"r²SCAN_gap_without_the_coupling_eV": 3.28, "r²SCAN_gap_with_the_coupling_eV": 3.28, "valence_top_at": "zone-boundary point k = (1, 0, 0)", "conduction_bottom_at": "near k = (0.36, 0.03, 0.25)", "valence_spin_splitting_meV": 0, "valence_spin_splitting_coefficient_α_eV_Å": 0, "conduction_spin_splitting_meV": 0, "conduction_spin_splitting_coefficient_α_eV_Å": 0}, "ground_state": {"method": "r²SCAN+rVV10", "program": "dft", "energy_above_hull_meV_per_atom": 284, "magnetic_order": "none"}, "notes_on_the_results": {"notes": ["Without the coupling, neither edge is a threefold level that lies clear of the other bands, so no split-off energy is given.", "The remaining notes are on the crystal's structure and ground state.", "Its volume ends 5% smaller than in the measured structure from which it began. The calculation leaves out thermal and zero-point expansion."]}, "run_times": {"this_property": ["r²SCAN single point, 2 runs (48 atoms): 9 s (24 k-points) and 16 s (80 k-points) on 16 vCPUs (AMD EPYC).", "r²SCAN single point with band energies, 3 runs (48 atoms, 24 k-points): from 11 s (bands at 26 k-points) to 20 s (bands at 64 k-points) on 16 vCPUs (AMD EPYC), summing to 42 s.", "r²SCAN+SOC single point with band energies (48 atoms, 24 k-points, with a search for the band edges over many further k-points): 30 s on 16 vCPUs (AMD EPYC).", "Together these used 26 vCPU-minutes."]}}